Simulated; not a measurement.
{"formula": "Au3Zn7", "space_group": "C2/m", "property": "electric field gradients and quadrupole couplings", "method": {"name": "r²SCAN", "program": "dft", "known_error": "These runs use's own PAW data, which differ from the ground state's."}, "notes": ["The gradients are for atoms at rest. Vzz is the tensor's principal value of largest size. A coupling is the size of eQVzz/h, for the isotope's tabulated quadrupole moment Q (Stone, IAEA, INDC(NDS)-0833, 2021). A site's number counts its element's sites in the structure's order.", "Spin–orbit coupling is left out, which can move the gradients at and beside Au. In our tests it moved some heavy elements' by next to nothing, and Bi's in Bi₂Se₃ by over half."], "caution": "Some of these results are doubtful; see the notes after them.", "structure": {"cell": {"a": 14.173, "b": 3.933, "c": 5.543, "beta": 103.52}, "sites": [["Au", "2a", 0, 0, 0], ["Au", "4i", 0.1968, 0, 0.6241], ["Zn", "2c", 0, 0, 0.5], ["Zn", "4i", 0.1989, 0, 0.1083], ["Zn", "4i", 0.3979, 0, 0.6948], ["Zn", "4i", 0.4036, 0, 0.2024]], "relaxed_in": "r²SCAN", "starting_structure": "a calculated one from the Alexandria database"}, "values": {"sites": {"Au1": {"Vzz_1e21_V_per_m2": -3.61, "asymmetry": 0.9, "Vzz_axis": "towards a neighbouring Zn", "isotope": "197Au", "quadrupole_coupling_size_MHz": 47.7, "highest_NQR_line_MHz": 26.9}, "Au2": {"Vzz_1e21_V_per_m2": -2.24, "asymmetry": 0.29, "Vzz_axis": "towards a neighbouring Zn", "isotope": "197Au", "quadrupole_coupling_size_MHz": 29.7, "highest_NQR_line_MHz": 15.0}, "Zn1": {"Vzz_1e21_V_per_m2": -1.66, "asymmetry": 0.13, "isotope": "67Zn", "quadrupole_coupling_size_MHz": 4.89, "highest_NQR_line_MHz": 1.46}, "Zn2": {"Vzz_1e21_V_per_m2": -0.86, "asymmetry": 0.55, "isotope": "67Zn", "quadrupole_coupling_size_MHz": 2.52, "highest_NQR_line_MHz": 0.72}, "Zn3": {"Vzz_1e21_V_per_m2": 0.56, "asymmetry": 0.16, "isotope": "67Zn", "quadrupole_coupling_size_MHz": 1.65, "highest_NQR_line_MHz": 0.492}, "Zn4": {"Vzz_1e21_V_per_m2": 2.12, "asymmetry": 0.03, "isotope": "67Zn", "quadrupole_coupling_size_MHz": 6.26, "highest_NQR_line_MHz": 1.88}}}, "ground_state": {"method": "r²SCAN", "program": "dft", "energy_above_hull_meV_per_atom": 42, "magnetic_order": "none"}, "notes_on_the_results": {"notes": ["At Au1, a coarser mesh of k-points changes the gradient by 7%.", "At Au2, a coarser mesh of k-points changes the gradient by 5%.", "By Löwdin's projections in the DFT code, Au1's d orbitals hold 9.76 electrons, and dxy + dx²−y² − (dxz + dyz)/2 − dz² is 0.00, with z along the axis of Vzz; Au2's d orbitals hold 9.77 electrons, and dxy + dx²−y² − (dxz + dyz)/2 − dz² is 0.00, with z along the axis of Vzz. These counts move charge from anions to cations, so they compare only between sites with like neighbours, and to about 0.03 electron. A positive imbalance makes Vzz more positive, but uneven p orbitals, which aren't counted, often outweigh it.", "The gradient at Au1 and Au2 is less sure than the known error says. Those of linear gold(I) were 11 to 38% too small, and those of square-planar gold(III) up to 1.9 mm/s off, most of all where the measured one is near zero.", "At Zn1, Zn2, Zn3 and Zn4, a coarser mesh of k-points may change the gradient by up to a quarter, or by 0.04 × 10²¹ V/m² where it is small.", "Where the asymmetry is near 1, Vzz's sign and axis say little."]}, "run_times": {"this_property": ["r²SCAN single point with electric field gradients (10 atoms, 3,000 k-points): 31 s on 16 vCPUs (Intel Xeon).", "r²SCAN single point with electric field gradients on a coarser k-mesh as a check (10 atoms, 1,440 k-points): 69 s on 4 vCPUs (Intel Xeon).", "r²SCAN single point (10 atoms, 648 k-points): 19 s on 16 vCPUs (AMD EPYC).", "Together these used 18 vCPU-minutes."]}}